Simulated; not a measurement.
{"formula": "Sr3GeO5", "space_group": "I4cm", "property": "point defect", "of": {"defect": "Ge vacancy"}, "method": {"name": "r²SCAN supercell at one k-point, searched from several starting structures in PBEsol, corrected for its size, and set against HSE06's band edges", "program": "VASP 6.6.1, with our DFT code for the band edges and the permittivity, and pydefect 0.10.1 for the correction"}, "notes": ["Charges from +2 to −4 were calculated, in a supercell of 72 atoms whose images lie 9.7 Å apart. There, at one mean-value k-point, away from Γ, VASP relaxed 54 defect structures with PBEsol, and then, with r²SCAN, the best at each charge that the defect held. A relaxation stops, often at its first step in the second functional, once it is predicted to gain under 4 meV more in the first or 8 meV in the second, and that gain is counted. One that runs out of steps may have up to 50 meV left. The size correction (after Kumagai and Oba) uses a static permittivity of 18 to 28 by axis.", "Each charge's spin was chosen at a k-point that splits degenerate levels, and in PBEsol unless another came close there, so a higher one may be the true one. Only the nearest neighbours are listed, so longer bonds may be left out.", "The remaining notes are on the crystal's structure and ground state.", "The gap in r²SCAN is typically 20 to 30% too narrow, by our tests."], "caution": "Some of these results are doubtful; see the notes after them.", "values": {"stable_charges": null, "transition_levels": null, "formation_energy_with_fermi_level_at_valence_band_top_eV": null, "formation_energy_with_fermi_level_in_mid_gap_eV": null}, "structure": {"cell": {"a": 6.878, "c": 11.27}, "sites": [["Sr", "4a", 0, 0, 0], ["Sr", "8c", 0.1804, 0.6804, 0.2411], ["Ge", "4b", 0.5, 0, 0.4899], ["O", "4a", 0, 0, 0.2303], ["O", "8c", 0.1406, 0.6406, 0.5869], ["O", "8c", 0.1407, 0.6407, 0.8928]], "relaxed_in": "r²SCAN", "starting_structure": "a calculated one from the Materials Project"}, "ground_state": {"method": "r²SCAN", "program": "our DFT code", "energy_above_hull_meV_per_atom": 24, "magnetic_order": "none"}, "notes_on_the_results": {"notes": ["The band edges are HSE06's, by our DFT code, 4.4 eV apart. Aligned by the mean electrostatic potential, HSE06's valence-band top lies 0.78 eV below r²SCAN's, and its conduction-band bottom 0.20 eV above r²SCAN's, whose gap is 3.47 eV with the supercell's settings. Unless it is said below, a deep level stays put while those edges move, so its depth changes by that edge's shift.", "The defect's levels aren't settled, since at a charge of 0, −1, −2 and −3 the whole cell rearranged. Started from the same rearrangement, the perfect supercell falls by 0.83 eV in PBEsol, so at the search's rough settings the crystal itself isn't stable.", "The study goes on without counting those runs of the defect, so none of the numbers below is settled. Started from the distortion around one of the defect's states, the perfect supercell falls by 1.20 eV in PBEsol, and each state's energy may hold a gain of that kind. As the Fermi level rises through the gap, the defect's charge goes from +2 to +1, then −2, then −3, then −4. (+2/+1) lies 0.97 eV above the valence-band top and 3.48 eV below the conduction-band bottom. (+1/−2) lies 1.41 eV above the valence-band top and 3.04 eV below the conduction-band bottom. It takes more than one electron at once, but there the charge 0 lies 0.09 eV higher and −1 lies 0.07 eV higher, so near that a negative U isn't shown. (−2/−3) isn't settled: it comes out 1.44 eV above the valence-band top and 3.01 eV below the conduction-band bottom, but would move towards the trapped hole's level by as much as that one is too deep. The crossing (−2/−4) doesn't depend on that, and lies 1.70 eV above the valence-band top. (−3/−4) lies 1.96 eV above the valence-band top and 2.48 eV below the conduction-band bottom: its hole traps itself on a pair of O that were 3.02 Å apart. That comes from the closed shell's own orbital, counted from the band edge, which avoids the self-interaction that spreads such a carrier. This level moves with that edge, so HSE06's shift is no part of its depth.", "At a charge of −4, its 4 nearest O (at first 1.75 Å away) move about 0.2 Å outwards. At a charge of −2, its 4 nearest O (at first 1.75 Å away) move by up to 0.2 Å outwards and 0.3 Å inwards, and two O have formed a bond of 1.52 Å. At a charge of +1, with one unpaired electron and 96% of the atoms' spin on four O, one O atom nearby moves 2.9 Å, into the empty site, and then has 1 O at 1.43 Å, while one other O atom moves 1.7 Å, and 4 atoms have between them formed 2 O–O bonds of 1.40 to 1.43 Å. At a charge of +2, one O atom nearby moves 1.6 Å, into the empty site, and then has 2 O at 1.46 to 1.48 Å, while 2 other O atoms move 1.0 to 1.2 Å, and 5 atoms have between them formed 3 O–O bonds of 1.46 to 1.52 Å. At a charge of −3 the defect has the trapped hole. It is shared by two O, which close from 3.02 to 2.56 Å and hold 44% of its orbital each.", "Formation energy, not settled: 1.15 eV with the Fermi level in mid-gap (1.45 eV at the valence-band top and −7.74 eV at the conduction-band bottom), under the conditions of growth that favour the defect most, with a chemical potential, counted from the element at 0 K, of −5.12 eV for Ge, in equilibrium with O₂ gas at 1000 K and 1 bar, solid SrO from the Materials Project and solid Sr₂GeO₄ from the Materials Project. Under the conditions that favour it least, it costs 5.12 eV more. Where the energy is below zero, the defect would form until it had moved the Fermi level. These energies put the crystal 24 meV per atom above its competing phases of other formulas, which is within the functional's error, so it is taken as level with them, which narrows the chemical potentials' range or fixes them.", "At a charge of −3 the defect can capture an electron from the conduction-band bottom, which frees 2.48 eV. Its luminescence isn't settled, since its levels aren't, so these numbers are only for information. The atoms then move, by 3.3 amu^½ Å in mass-weighted distance, and give 1.22 eV to phonons, so the emission peaks at 1.27 eV. Of that relaxation, 0.38 eV is the correction for the cell's size, mostly for the ions' polarisation beyond it. The motion and its forces are only those within the cell. By the forces that set off that motion, the phonons' mean energy is 46 meV, and so the Huang–Rhys factor is 27. That makes the band 0.56 eV wide at half its height in the cold, and 0.66 eV at 300 K. The two states' parabolas cross 0.33 eV up, which is the classical barrier to capture without light. Any error in HSE06's gap passes into these energies.", "At a charge of +2, +1, 0, −1, −2 and −3 at least one starting structure didn't settle, or rearranged the whole cell, and is left out. At a charge of −2 or above, the vacancy's holes can bond the anions around it in many ways. So further starting structures brought those anions together, or moved one towards the empty site. The most promising new structures, if any, were also relaxed in r²SCAN, and count where it finds them clearly lower. A still lower one isn't ruled out. The spin isn't settled, since with two unpaired electrons the charge of −2 lies only about 0.12 eV higher than with none.", "These further numbers aren't settled. States at a charge of 0, −1, −2 and −3 aren't counted, since the whole cell rearranged. If they are counted, then by r²SCAN's own states, at +2, +1, 0, −1, −2, −3 and −4, without the trapped one, (+2/0) lies 0.55 eV above the valence-band top, (0/−1) lies 1.40 eV above the valence-band top, (−1/−2) lies 1.57 eV above the valence-band top, (−2/−3) lies 1.80 eV above the valence-band top and (−3/−4) lies 1.70 eV below the conduction-band bottom. A rearranged cell's energy may include the 0.83 eV that the perfect supercell gains too. The formation energy in mid-gap is then 0.63 eV, under the conditions of growth that favour the defect most.", "The remaining notes are on the crystal's structure and ground state.", "Another structure of this formula, one from the Materials Project in space group P4/ncc, lies 18 meV per atom below the crystal."], "on_the_method": {"known_error": "This sort of defect wasn't checked systematically, but donors' levels deeper than 0.1 eV were 0.4 eV from measured ones on average, and anion vacancies' 0.6 eV; formation energies were 0.5 eV off for Schottky and Frenkel pairs, nearly all in halides, and a like calculation of neutral oxygen vacancies was 0.8 eV off."}}, "run_times": {"this_property": ["Our DFT code, r²SCAN single point, 2 runs (18 atoms): 11 s (144 k-points) and 14 s (32 k-points) on 4 vCPUs.", "Our DFT code, HSE06 single point with band energies (18 atoms, 3×3×3 k-mesh, bands at 2 k-points): 83 s on 16 vCPUs (Intel Xeon).", "Our DFT code, r²SCAN single point with band energies (18 atoms, 75 k-points, bands at 4 k-points): 9 s on 4 vCPUs (AMD EPYC).", "Our DFT code, r²SCAN DFPT Γ-point phonons, permittivity and Born charges with their ground state (18 atoms, 32 k-points, further k-points of its own for the field's response): 42 s on 16 vCPUs (AMD EPYC).", "pydefect, finite-size charge corrections, 59 runs: 1 to 6 s each on 4 vCPUs, summing to 2.2 min.", "Its runs, timed or not, include those on the perfect crystal, and any on an element, but not those behind its hull of competing phases."]}}